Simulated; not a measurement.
{"formula": "K2TlRhCl8", "space_group": "P2/m", "property": "effective masses", "method": {"name": "r²SCAN+rVV10 without spin–orbit coupling or phonons, as the bare bands' conductivity masses, averaged over each edge's carriers at 300 K", "program": "The DFT code and BoltzTraP2 26.3.1"}, "notes": ["A carrier's mass is the harmonic mean over directions.", "The distance to the next band is the least at one k-point, among the states within 0.1 eV of the edge.", "A density-of-states mass gives the effective density of states at 300 K, and can lie under the conductivity mass where a band isn't parabolic.", "Values are capped at 50 mₑ. A heavier mass is only rough, and the interpolation's noise can make it far too light.", "Coordinates of k are in the reciprocal axes of the conventional cell.", "The remaining notes are on the crystal's structure and ground state.", "In our tests on compounds of Rh, Ir, Pd, Pt or Au with oxygen or a halogen, the gap in r²SCAN+rVV10 was typically 30 to 50% narrower than HSE06's, which may itself be too wide."], "caution": "Some of these results are doubtful; see the notes after them.", "values": {"electron_mass_mₑ": 2.5, "electron_masses_by_direction_mₑ": {"at 10° from [101]": 1.5, "along b": 3.0, "along [10−1]": 5.3}, "electron_density_of_states_mass_mₑ": 2.2, "effective_density_of_conduction_states_at_300_K_per_cm3": 8.2e+19, "conduction_bottom_at": "Γ", "distance_to_the_next_conduction_band_eV": 0.4, "hole_mass_mₑ": 4.9, "hole_masses_by_direction_mₑ": {"along c": 1.8, "along a": 26, "along b": "over 50"}, "hole_density_of_states_mass_mₑ": 9.3, "effective_density_of_valence_states_at_300_K_per_cm3": 7.2e+20, "valence_top_at": "zone-boundary point k = (0.5, 0, 0.5)", "distance_to_the_next_valence_band_eV": 0.01}, "structure": {"cell": {"a": 5.927, "b": 7.735, "c": 7.148, "beta": 89.5}, "sites": [["K", "2i", 0, 0.2652, 0], ["Tl", "1g", 0.5, 0, 0.5], ["Rh", "1h", 0.5, 0.5, 0.5], ["Cl", "2m", 0.288, 0, 0.1976], ["Cl", "2n", 0.3156, 0.5, 0.2113], ["Cl", "4o", 0.2599, 0.2811, 0.612]], "relaxed_in": "r²SCAN+rVV10", "starting_structure": "a calculated one from the Alexandria database"}, "ground_state": {"method": "r²SCAN+rVV10", "program": "dft", "energy_above_hull_meV_per_atom": 84, "magnetic_order": "none"}, "notes_on_the_results": {"notes": ["Holes, whose edge lies at the zone-boundary point k = (0.5, 0, 0.5): 1.77 mₑ along c, 26.5 along a and 83 along b, with a harmonic mean of 4.87. Their density-of-states mass, with all bands and valleys, is 9.35 mₑ. At the edge's own wavevector, the next band lies 0.21 eV lower. Among the states within 0.1 eV of the edge, that vertical distance falls to about 0.01 eV.", "The gap of these bands, 1.41 eV, is well under HSE06's with spin–orbit coupling, 2.38, but HSE06 can overstate the gaps of such compounds, so either may be the nearer."], "on_the_method": {"known_error": "We have no test on bands as narrow as its holes', whose masses depend strongly on the functional, and whose real carriers often hop as small polarons."}}, "run_times": {"this_property": ["r²SCAN+rVV10 single point with band energies, 5 runs (12 atoms, 36 k-points): from 10 s (bands at 53 k-points) to 21 s (bands at 320 k-points) on 16 vCPUs (Intel Xeon), summing to 76 s.", "BoltzTraP2, band interpolation and Boltzmann transport (12 atoms, 4 bands, 579 irreducible k-points): 4 s on 4 vCPUs (Intel Xeon).", "Together these used 21 vCPU-minutes."]}}